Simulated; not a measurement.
{"formula": "K4VP2S9", "space_group": "Pna2_1", "property": "orbital make-up of the electronic states", "method": {"name": "r²SCAN+rVV10, with Löwdin's projections of the states", "program": "our DFT code", "known_error": "In our tests on 61 crystals, our DFT code and VASP agreed within 0.05 eV on a centre and 1 point on a share nine times in ten, but another choice of orbitals often changes a share by 10 to 60% of itself, and typically moves a centre by 0.1 eV, or by 0.3 for an early metal's d and 0.7 for a metal's p."}, "notes": ["Our DFT code projects the states on free atoms' orbitals, made orthogonal by Löwdin's method, and our own script averages over energy, so counts and shares are approximate.", "A shell's centre is the mean energy of the middle 80% of its filled states, over all its element's atoms, and its marks are the means around their 10% and 90% points. Its count includes its share of the bonds, so a formally empty shell has one too.", "Energies are from the valence-band top, and states are counted down to −17 eV. A shell may have gaps between its marks, so its centre is a mean and needn't be a level. Weight in a distant band can pull a mark far out, and the centre too.", "The shares of the highest filled and the lowest empty state are means over any states that are degenerate with them. Those within 0.3 eV can differ, since a flatter band nearby can outweigh that state.", "The rest of the states lies in shells that aren't named, such as most elements' outer s, or in no orbital, as between the atoms. Most metals' empty p shells aren't projected on, so their neighbours' counts and shares take in part of that weight.", "The remaining notes are on the crystal's structure and ground state.", "Without a U, the gap in r²SCAN+rVV10 of a compound with moments on an open d shell can be several times too narrow.", "r²SCAN+rVV10 can choose the wrong magnetic order, or give one to a crystal that really has none."], "caution": "The crystal's structure or ground state is in some doubt; see the notes after the results.", "structure": {"cell": {"a": 19.195, "b": 6.734, "c": 12.745}, "sites": [["K", "4a", 0.0345, 0.2437, 0], ["K", "4a", 0.0678, 0.7502, 0.2003], ["K", "4a", 0.182, 0.7448, 0.6495], ["K", "4a", 0.2158, 0.2502, 0.8503], ["V", "4a", 0.125, 0.141, 0.425], ["P", "4a", 0.019, 0.7489, 0.825], ["P", "4a", 0.2308, 0.7481, 0.0252], ["S", "4a", 0.014, 0.2481, 0.4824], ["S", "4a", 0.0669, 0.4966, 0.7852], ["S", "4a", 0.0696, 0.996, 0.7827], ["S", "4a", 0.0814, 0.2484, 0.2614], ["S", "4a", 0.1248, 0.8272, 0.425], ["S", "4a", 0.1687, 0.2467, 0.5889], ["S", "4a", 0.1808, 0.4998, 0.0671], ["S", "4a", 0.1825, 0.9994, 0.0656], ["S", "4a", 0.2362, 0.2464, 0.3678]], "relaxed_in": "r²SCAN+rVV10", "starting_structure": "a measured one from the Crystallography Open Database"}, "values": {"filled_shells": {"K 3p": {"electrons_per_atom": 6.0, "centre_eV": -13.07, "lower_mark_eV": -13.4, "upper_mark_eV": -12.6}, "V 3d": {"electrons_per_atom": 3.7, "centre_eV": -2.16, "lower_mark_eV": -5.6, "upper_mark_eV": -0.4}, "P 3p": {"electrons_per_atom": 2.8, "centre_eV": null, "lower_mark_eV": null, "upper_mark_eV": -4.2}, "S 3p": {"electrons_per_atom": 4.7, "centre_eV": -2.28, "lower_mark_eV": -5.5, "upper_mark_eV": -0.6}}, "shares_within_0.3_eV_of_the_valence_band_top_percent": {"S 3p": 90, "V 3d": 7, "the rest": 2}, "shares_within_0.3_eV_of_the_conduction_band_bottom_percent": {"V 3d": 63, "S 3p": 31, "P 3p": 1, "the rest": 6}, "shares_of_the_highest_filled_state_percent": {"S 3p": 98, "the rest": 1}, "shares_of_the_lowest_empty_state_percent": {"V 3d": 63, "S 3p": 30, "P 3p": 1, "the rest": 7}, "other_spins_edge_below_the_valence_band_top_eV": 0.0, "other_spins_edge_above_the_conduction_band_bottom_eV": 0.4, "top_and_bottom_have_opposite_spins": true}, "ground_state": {"method": "r²SCAN+rVV10", "program": "our DFT code", "energy_above_hull_meV_per_atom": 0, "magnetic_order": "ferromagnetic", "kind_of_order_is_decided_in_this_method": false}, "notes_on_the_results": {"notes": ["Part of P 3p lies far down, among the s bands, which pull its lower mark down to −13.0 eV, and can pull its centre too, which comes out at −7.61 eV, so neither is given as a value.", "The highest energy at which K 3p holds most of the states is −12.70 eV, with no empty range between that and the next filled states.", "The remaining notes are on the crystal's structure and ground state.", "The magnetic order is undecided, since the lowest states are too close to rank with confidence."]}, "run_times": {"this_property": ["Our DFT code, r²SCAN+rVV10 single point with density of states (64 atoms, 36 k-points, 135-point k-mesh for the density of states, spin-polarised): 23 min on 16 vCPUs (AMD EPYC)."]}}